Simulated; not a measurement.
{"formula": "La2MgZnTe5", "space_group": "Cmc2_1", "property": "relaxed structure and formation energy", "method": {"name": "r²SCAN+rVV10", "program": "dft"}, "notes": ["A learned potential took the relaxation's first steps, and DFT finished it. No distortion of lower symmetry was looked for, except any that an order of spins or orbitals brings, so the crystal may be unstable against one.", "The values with spin–orbit coupling rest on a further run, with no atom moved. All the others leave it out.", "The hull is built from a list of measured and predicted phases of these elements, in the same method. Most of those were relaxed by a learned potential and then loosely by DFT, which in a few left the potential's cell as it was.", "A label such as La1 counts that element's sites, in the structure's order.", "Our list of phases has no other structure of this formula, so none was compared.", "Without spin–orbit coupling, a narrow gap in r²SCAN+rVV10 of a compound of Sb, Te, Hg or Tl can be too wide as well as too narrow.", "With spin–orbit coupling a gap in r²SCAN+rVV10 is usually too narrow, so it needn't be nearer the real one than the gap without."], "structure": {"cell": {"a": 4.366, "b": 19.011, "c": 12.95}, "sites": [["La", "4a", 0, 0.1132, 0], ["La", "4a", 0, 0.1307, 0.3839], ["Mg", "4a", 0, 0.2025, 0.6738], ["Zn", "4a", 0, 0.4367, 0.2318], ["Te", "4a", 0, 0.0468, 0.6246], ["Te", "4a", 0, 0.2861, 0.0231], ["Te", "4a", 0, 0.3103, 0.3335], ["Te", "4a", 0, 0.3544, 0.688], ["Te", "4a", 0, 0.4977, 0.9078]], "relaxed_in": "r²SCAN+rVV10", "before_relaxation": {"source": "a calculated one from the Alexandria database", "space_group": "Cmc2_1", "cell": {"a": 4.389, "b": 19.154, "c": 13.02}, "sites": [["La", "4a", 0, 0.1129, 0], ["La", "4a", 0, 0.1307, 0.384], ["Mg", "4a", 0, 0.2029, 0.6736], ["Zn", "4a", 0, 0.4355, 0.23], ["Te", "4a", 0, 0.0473, 0.6205], ["Te", "4a", 0, 0.2854, 0.0221], ["Te", "4a", 0, 0.3098, 0.3353], ["Te", "4a", 0, 0.3546, 0.6881], ["Te", "4a", 0, 0.498, 0.907]]}}, "values": {"formation_energy_eV_per_atom": -1.374, "energy_above_hull_meV_per_atom": 21, "cohesive_energy_eV_per_atom": 4.09, "band_gap_eV": 1.06, "gap_is_direct": false, "least_direct_gap_eV": 1.23, "density_g_per_cm3": 6.21, "volume_Å3_per_atom": 29.86, "magnetic_order": "none", "formation_energy_with_spin_orbit_eV_per_atom": -1.366, "band_gap_with_spin_orbit_eV": 0.86, "least_direct_gap_with_spin_orbit_eV": 1.01, "dimensions_of_bonding": 3, "is_polar": true, "nearest_neighbours_Å": {"Zn–Te": 2.6, "Mg–Te": 2.89, "La–Te": 3.24}, "neighbours": {"La1 and La2": "8 Te at 3.24 to 3.50 Å", "Mg": "6 Te at 2.89 to 3.03 Å [MgTe₆ octahedron, angles 86 to 96°]", "Zn": "4 Te (1 at 2.60, 2 at 2.61 and 1 at 2.74 Å) [ZnTe₄ tetrahedron, angles 90 to 114°]", "Te1": "2 Zn at 2.61 Å (114° apart), 1 Mg at 3.03 Å and 2 La at 3.44 and 3.50 Å", "Te2": "2 Mg at 2.94 Å (96° apart) and 3 La (2 at 3.24 and 1 at 3.30 Å)", "Te3": "1 Zn at 2.74 Å, 2 Mg at 3.02 Å and 3 La (2 at 3.40 and 1 at 3.48 Å)", "Te4": "1 Mg at 2.89 Å and 4 La (2 at 3.33 and 2 at 3.36 Å)", "Te5": "1 Zn at 2.60 Å and 4 La (2 at 3.29 and 2 at 3.32 Å)"}, "shortest_distances_of_other_pairs_Å": {"Mg–Zn": 3.51, "La–Mg": 3.99}, "lowest_mixture_of_other_formulas": [{"formula": "La2Te3", "space_group": "Pnma", "share_of_atoms": 0.556, "formation_energy_eV_per_atom": -1.885, "structure_is_by_analogy": true}, {"formula": "MgTe", "space_group": "P6_3mc", "share_of_atoms": 0.222, "formation_energy_eV_per_atom": -1.029, "structure_is_from": "the Materials Project"}, {"formula": "ZnTe", "space_group": "F-43m", "share_of_atoms": 0.222, "formation_energy_eV_per_atom": -0.534, "structure_is_from": "the Materials Project"}], "energy_above_that_mixture_meV_per_atom": 21}, "notes_on_the_results": {"notes": ["Through its 8 Te, La1 shares faces with 3 La, edges with 3 La, 3 Mg and 2 Zn, and corners with 4 La, 3 Mg and 2 Zn. Through its 8 Te, La2 shares faces with 3 La and 1 Mg, edges with 3 La and 2 Mg, and corners with 4 La, 2 Mg and 5 Zn. Through its 6 Te, Mg shares a face with 1 La, edges with 5 La, 2 Mg and 2 Zn, and corners with 5 La. Through its 4 Te, Zn shares edges with 2 La and 2 Mg, and corners with 7 La and 2 Zn (Zn–Te–Zn 114°).", "The formation energy is relative to double hcp La, hcp Mg, hcp Zn and trigonal Te.", "No moments survive from a start with parallel spins.", "The band gap is indirect, from Γ to a point near k = (0, 1, 0.17). The least direct gap lies at Γ. Here k is in the reciprocal axes of the conventional cell."], "on_the_method": {"known_error": "On compounds with a large volume per atom in our tests, it missed measured formation enthalpies by 0.06 eV per atom and volumes by 1.7% on average. Its competing phases and elements may have used any of our builds. Put on one zero, their energies agreed within 0.13 meV per atom in nine of ten, but about one magnetic run in fifty ended in another state."}}, "run_times": {"relaxation_and_ground_state": ["The learned potential PET-MAD, first guess at the structure, which DFT may not use (18 atoms): 12 s on 4 vCPUs (AMD EPYC).", "r²SCAN+rVV10 single point, 2 runs (18 atoms): 15 s (10 k-points) and 44 s (20 k-points, spin-polarised) on 4 vCPUs (AMD EPYC).", "r²SCAN+rVV10 single point (18 atoms, 80 k-points): 17 s on 16 vCPUs (AMD EPYC).", "r²SCAN+rVV10 relaxation (18 atoms, 20 k-points, 6 steps): 17 s on 16 vCPUs (AMD EPYC).", "r²SCAN+rVV10 single point with band energies, 2 runs (18 atoms, 20 k-points): 17 s (bands at 15 k-points) and 21 s (bands at 48 k-points) on 16 vCPUs (AMD EPYC).", "r²SCAN+rVV10+SOC single point with band energies, 2 runs (18 atoms, 10 k-points): 25 s (with a search for the band edges over many further k-points) and 34 s (bands at 12 k-points) on 16 vCPUs (AMD EPYC).", "Together these used 40 vCPU-minutes."]}}